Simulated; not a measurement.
{"material": "amorphous SiO₂/largely crystalline HfO₂ with an oxide layer of 50% Ga and 50% Tc", "family": "dipole layers between amorphous silica and largely crystalline hafnia", "design": {"dopant": "Ga", "codopant": "Tc", "share": 50}, "added_cations_1e14_per_cm2": {"Ga": 3.63, "Tc": 3.63}, "method": "Learned potentials made this structure. NEP89 quenched the two films, and PET-MAD relaxed them, and then, with every mass set to 25 u, melted the middle of the stack at 5000 K, held it at 3200 K for 4.5 ps, cooled it to 1400 K in 9 ps and then to 100 K, and relaxed it. r²SCAN at 500 eV (PAW, Γ point, dipole correction) then relaxed it for up to 12 steps, towards 0.12 eV/Å. Atoms tagged 0 stayed where the potentials put them, and those tagged 2 moved as one body. The undoped stacks' and crystalline oxides' values were calculated beforehand in the DFT code, with the same PAW files. A threshold shift is the vacuum step of a blank, which is the same stack with a layer of HfO₂, less this stack's. In trials with Tc alone, no chain of bonds joined the silica to the hafnia in 8 of 11 cells. The shift of such a cell is that of two separate faces with the oxide between them, and not of a bonded gate stack.", "check_against_measurements": "This method missed its check: for six elements, differences between mean shifts were 0.32 V off, where 0.25 was allowed and predicting no change gives 0.44. That supports a large change's direction, and not its size. The other quantities are unchecked. No measured shift was compared for Ga. No measured shift was compared for Tc.", "limits": "There is no silicon channel, gate metal or fixed charge, and the layer was put at the interface by hand. The potentials have no explicit long-range electrostatics. PET-MAD's energies favour large dipoles more than r²SCAN's do, so it probably exaggerates differences between layers. The slab's free faces can set its gap. The melt's height is fixed by an assumed volume for each oxide, which the added thickness mostly repeats.", "note": "This is one small glass. Its step scatters from glass to glass by 0.6 to 1.2 V, depending on the layer, so only the mean of many is a prediction. A state's shares are as the DFT code divides it among the atoms, and another division would give other shares.", "zero_of_the_shifts": "The blank only adds HfO₂ to HfO₂, which should shift nothing, yet its vacuum step lies 0.26 ± 0.05 V from that of the stack with no layer, for an unknown cause. So the zero of these shifts is unsure by about that much, and those from the blank were mostly more negative than the measured ones. This layer's mean shift is negative from the blank and positive from the stack with no layer, so the calculation doesn't show which way it moves a threshold.", "threshold_shift_of_all_cells_V": {"mean": -0.066, "standard_error": 0.079, "cells": 108, "mean_from_the_stack_with_no_layer": 0.228}, "r2SCAN": {"vacuum_step_hafnia_less_silica_eV": -1.76, "slab_gap_eV": 0.559, "highest_filled_state_shares": {"O": 0.94, "Si": 0.0, "Hf": 0.04, "Ga": 0.02, "Tc": 0.0}, "lowest_empty_state_shares": {"O": 0.45, "Si": 0.0, "Hf": 0.03, "Ga": 0.0, "Tc": 0.51}, "threshold_shift_V": -0.031, "largest_force_left_eV_per_angstrom": 1.253, "dopants": {"Ga": {"effective_coordination_number": 3.82, "oxygen_bond_angstrom": 1.842, "share_of_its_oxygens_on_Si": 0.13, "share_of_its_oxygens_on_Hf": 0.8}, "Tc": {"effective_coordination_number": 4.41, "oxygen_bond_angstrom": 1.767, "share_of_its_oxygens_on_Si": 0.16, "share_of_its_oxygens_on_Hf": 0.53}}, "Si_O_Si_bridges": 45, "oxygens_on_one_Si": 6, "O_O_bonds": 0}, "structure_from_the_learned_potentials": {"cell_angstrom": [10.5, 10.5, 31.0], "elements": "O O Si O Si O Si O O O O Si O Si O O Si O O O O O O Si O O O O Si O O O Si Si Si O O Si O O Si O Si O O Si Si O O Si O Si Si O Si Si O O O O O O O O O O O Si O O Si Si Hf O O Hf O Hf Hf O O O O O O Hf O Hf O O O O O Hf Hf O Hf Hf O O Hf Hf O O Hf Hf Hf O O Hf O Hf O O O O O O Hf Hf O O O Hf O Hf O O O O O O O O O O O O Hf O O O Hf Hf O O O O Ga Tc O Tc O O O O O Ga Tc O Tc Ga Ga O O O O O O O O O", "tags": "1110001100010010101011111100111101111010010011000101000010111001101101012222221122122222112122221221112112112121112222121212112111211111211211211111111111111111111111111111", "positions_angstrom": [[9.79, 4.912, 10.183], [7.14, 5.27, 10.587], [2.295, 6.765, 11.055], [10.055, 2.446, 9.237], [4.059, 4.326, 6.287], [10.076, 6.903, 8.078], [6.491, 7.293, 15.034], [0.76, 2.495, 15.601], [9.13, 8.247, 6.2], [6.52, 6.773, 8.041], [8.006, 0.011, 6.132], [4.352, 8.883, 10.916], [5.602, 4.932, 6.221], [1.937, 6.441, 5.979], [1.24, 7.489, 10.028], [5.473, 0.71, 6.869], [8.578, 6.01, 10.58], [7.048, 4.171, 8.274], [6.84, 7.817, 16.592], [9.766, 10.467, 7.985], [8.964, 0.33, 10.41], [5.672, 8.171, 10.284], [3.596, 9.592, 9.651], [3.061, 0.63, 9.619], [4.827, 3.977, 9.842], [9.016, 6.54, 12.045], [3.003, 5.303, 5.441], [2.064, 6.485, 7.604], [8.998, 0.234, 12.017], [4.624, 5.227, 17.795], [1.839, 3.861, 9.592], [7.183, 3.752, 13.306], [3.913, 1.186, 6.713], [8.923, 7.776, 13.052], [6.458, 3.993, 9.839], [7.934, 1.248, 12.653], [3.281, 5.913, 10.107], [9.46, 9.825, 6.495], [6.921, 2.727, 10.748], [7.665, 1.368, 8.326], [1.809, 9.397, 6.236], [8.188, 7.442, 9.812], [6.841, 5.403, 7.218], [6.835, 9.361, 8.245], [8.579, 9.222, 12.45], [0.302, 3.591, 10.148], [6.793, 7.977, 9.1], [0.389, 10.054, 5.711], [3.007, 0.001, 6.004], [4.195, 1.094, 12.094], [3.948, 2.685, 5.994], [3.349, 4.499, 9.354], [1.074, 7.456, 8.439], [0.328, 6.162, 5.674], [9.141, 1.09, 9.001], [9.542, 6.713, 6.552], [4.621, 10.004, 12.074], [3.537, 4.511, 7.767], [4.082, 1.5, 10.525], [5.355, 1.922, 12.799], [1.483, 5.912, 12.127], [3.166, 1.264, 8.159], [1.465, 8.93, 7.799], [0.598, 2.859, 11.589], [7.84, 7.389, 14.202], [2.218, 7.992, 5.474], [0.054, 0.489, 12.5], [6.879, 2.496, 12.412], [8.254, 5.712, 6.438], [1.605, 0.73, 10.336], [6.946, 0.243, 7.375], [1.245, 1.37, 11.815], [9.904, 8.846, 25.122], [2.9, 2.349, 23.553], [8.149, 4.753, 25.549], [8.153, 0.939, 24.034], [9.898, 2.351, 23.55], [4.651, 0.939, 24.037], [6.242, 8.636, 21.606], [6.23, 7.297, 20.14], [2.9, 7.597, 23.537], [1.152, 9.991, 25.554], [6.429, 10.452, 20.713], [8.155, 9.995, 25.554], [9.902, 5.07, 23.734], [6.403, 8.848, 25.126], [6.401, 10.324, 23.744], [1.154, 6.184, 24.017], [8.315, 6.45, 21.96], [8.312, 9.042, 21.516], [4.649, 9.994, 25.559], [8.175, 3.591, 21.086], [9.907, 7.597, 23.534], [2.902, 3.602, 25.135], [6.401, 3.606, 25.13], [8.15, 2.309, 25.506], [2.915, 7.859, 21.437], [9.9, 3.603, 25.132], [9.903, 10.324, 23.738], [6.723, 4.88, 19.449], [4.779, 5.315, 20.15], [10.137, 6.128, 16.907], [4.653, 2.307, 25.51], [4.437, 6.278, 21.895], [6.422, 2.044, 21.321], [1.152, 0.938, 24.032], [9.903, 7.799, 21.378], [10.184, 1.235, 20.102], [1.152, 7.548, 25.492], [9.932, 2.742, 21.474], [1.152, 4.747, 25.55], [3.352, 8.274, 15.106], [1.915, 9.575, 14.954], [3.441, 8.014, 17.012], [6.402, 5.07, 23.729], [8.155, 7.555, 25.488], [6.397, 2.35, 23.55], [2.904, 5.067, 23.736], [3.037, 2.517, 21.361], [8.153, 6.188, 24.015], [10.116, 8.045, 16.574], [4.653, 4.751, 25.55], [8.309, 1.219, 21.944], [2.902, 8.846, 25.124], [1.12, 6.463, 21.66], [8.274, 3.62, 18.864], [1.148, 2.304, 25.507], [4.357, 9.079, 21.715], [1.254, 1.142, 21.945], [2.464, 1.055, 19.883], [6.404, 7.6, 23.536], [3.154, 6.618, 19.781], [0.083, 5.42, 15.173], [7.379, 1.84, 19.44], [1.216, 6.122, 18.197], [2.99, 4.075, 19.895], [4.656, 7.554, 25.488], [6.054, 5.733, 15.314], [8.419, 0.081, 20.154], [2.902, 10.322, 23.741], [1.176, 9.139, 21.835], [5.014, 3.539, 21.095], [4.652, 6.186, 24.015], [1.281, 5.098, 20.08], [6.82, 0.102, 15.86], [3.312, 7.882, 11.678], [4.57, 1.289, 21.957], [2.206, 8.949, 19.645], [7.759, 6.218, 20.212], [5.342, 4.477, 16.422], [2.579, 6.644, 14.608], [1.165, 10.436, 20.432], [5.301, 9.833, 17.949], [10.199, 9.379, 19.857], [9.71, 0.144, 15.382], [8.056, 9.817, 18.23], [9.451, 6.754, 19.702], [1.006, 6.187, 13.843], [6.73, 9.544, 17.144], [6.464, 3.359, 17.019], [10.367, 1.386, 16.472], [2.407, 7.578, 18.356], [0.232, 9.037, 15.202], [8.62, 5.061, 17.504], [2.655, 1.324, 12.667], [10.405, 7.874, 13.742], [5.302, 8.2, 14.526], [1.237, 3.693, 21.658], [9.113, 2.22, 17.352], [4.148, 3.642, 15.622], [10.202, 3.918, 19.584], [0.876, 0.614, 17.581]]}, "structure_after_r2SCAN": {"cell_angstrom": [10.5, 10.5, 31.0], "elements": "O O Si O Si O Si O O O O Si O Si O O Si O O O O O O Si O O O O Si O O O Si Si Si O O Si O O Si O Si O O Si Si O O Si O Si Si O Si Si O O O O O O O O O O O Si O O Si Si Hf O O Hf O Hf Hf O O O O O O Hf O Hf O O O O O Hf Hf O Hf Hf O O Hf Hf O O Hf Hf Hf O O Hf O Hf O O O O O O Hf Hf O O O Hf O Hf O O O O O O O O O O O O Hf O O O Hf Hf O O O O Ga Tc O Tc O O O O O Ga Tc O Tc Ga Ga O O O O O O O O O", "tags": "1110001100010010101011111100111101111010010011000101000010111001101101012222221122122222112122221221112112112121112222121212112111211111211211211111111111111111111111111111", "positions_angstrom": [[9.794, 4.942, 10.122], [7.157, 5.344, 10.578], [2.379, 6.726, 10.972], [10.055, 2.446, 9.237], [4.059, 4.326, 6.287], [10.076, 6.903, 8.078], [6.961, 7.258, 14.766], [1.641, 2.526, 14.751], [9.13, 8.247, 6.2], [6.52, 6.773, 8.041], [8.006, 0.011, 6.132], [4.372, 8.874, 10.899], [5.602, 4.932, 6.221], [1.937, 6.441, 5.979], [1.279, 7.477, 10.028], [5.473, 0.71, 6.869], [8.612, 6.062, 10.545], [7.048, 4.171, 8.274], [6.972, 7.793, 16.39], [9.766, 10.467, 7.985], [8.955, 0.359, 10.42], [5.703, 8.19, 10.303], [3.592, 9.562, 9.654], [3.12, 0.62, 9.606], [4.852, 3.947, 9.868], [9.081, 6.565, 12.004], [3.003, 5.303, 5.441], [2.064, 6.485, 7.604], [9.092, 0.268, 12.02], [5.839, 4.852, 17.131], [1.864, 3.904, 9.591], [7.131, 3.541, 13.768], [3.913, 1.186, 6.713], [9.298, 7.802, 12.995], [6.489, 4.027, 9.883], [8.035, 1.262, 12.707], [3.392, 5.973, 9.984], [9.46, 9.825, 6.495], [6.979, 2.884, 10.959], [7.665, 1.368, 8.326], [1.809, 9.397, 6.236], [8.21, 7.488, 9.788], [6.841, 5.403, 7.218], [6.835, 9.361, 8.245], [8.803, 9.234, 12.463], [0.308, 3.628, 10.108], [6.793, 7.977, 9.1], [0.389, 10.054, 5.711], [3.007, 0.001, 6.004], [4.24, 1.092, 12.084], [3.948, 2.685, 5.994], [3.391, 4.501, 9.343], [1.074, 7.456, 8.439], [0.328, 6.162, 5.674], [9.141, 1.09, 9.001], [9.542, 6.713, 6.552], [4.545, 9.948, 12.149], [3.537, 4.511, 7.767], [4.239, 1.394, 10.491], [5.423, 1.83, 12.829], [1.656, 5.753, 11.995], [3.166, 1.264, 8.159], [1.465, 8.93, 7.799], [0.599, 2.927, 11.56], [8.528, 7.454, 14.383], [2.218, 7.992, 5.474], [0.156, 0.548, 12.432], [6.927, 2.474, 12.589], [8.254, 5.712, 6.438], [1.674, 0.812, 10.3], [6.946, 0.243, 7.375], [1.305, 1.469, 11.757], [11.028, 8.817, 24.447], [4.024, 2.32, 22.878], [9.273, 4.724, 24.874], [9.276, 0.909, 23.358], [11.022, 2.322, 22.875], [5.775, 0.909, 23.362], [7.391, 8.635, 20.964], [7.405, 7.467, 19.383], [4.024, 7.567, 22.862], [2.276, 9.961, 24.879], [7.55, 10.483, 20.163], [9.279, 9.966, 24.879], [11.026, 5.04, 23.059], [7.526, 8.818, 24.451], [7.524, 10.294, 23.069], [2.277, 6.155, 23.342], [9.426, 6.456, 21.224], [9.467, 9.077, 20.843], [5.772, 9.965, 24.884], [9.29, 3.543, 20.456], [11.031, 7.568, 22.859], [4.026, 3.573, 24.46], [7.525, 3.576, 24.455], [9.274, 2.28, 24.831], [4.112, 7.798, 20.753], [11.024, 3.574, 24.457], [11.027, 10.294, 23.063], [7.718, 4.818, 19.065], [5.805, 5.214, 19.386], [10.932, 6.408, 16.77], [5.777, 2.278, 24.835], [5.538, 6.254, 21.176], [7.508, 2.038, 20.692], [2.276, 0.908, 23.357], [10.989, 7.783, 20.739], [11.312, 1.213, 19.409], [2.276, 7.519, 24.817], [11.05, 2.714, 20.813], [2.276, 4.718, 24.875], [3.967, 8.42, 14.278], [2.506, 9.727, 14.261], [4.28, 8.431, 16.23], [7.526, 5.041, 23.054], [9.278, 7.525, 24.813], [7.521, 2.32, 22.874], [4.028, 5.038, 23.061], [4.15, 2.506, 20.709], [9.276, 6.158, 23.34], [10.994, 8.251, 16.235], [5.777, 4.722, 24.875], [9.45, 1.201, 21.27], [4.025, 8.816, 24.449], [2.26, 6.499, 20.944], [9.272, 3.64, 18.283], [2.271, 2.275, 24.832], [5.496, 9.052, 21.09], [2.361, 1.113, 21.268], [3.47, 1.051, 19.186], [7.528, 7.571, 22.861], [4.4, 6.726, 18.99], [0.623, 5.44, 15.103], [8.433, 1.816, 18.808], [2.3, 6.227, 17.639], [4.038, 4.049, 19.188], [5.779, 7.524, 24.813], [6.524, 5.72, 14.818], [9.482, 0.09, 19.452], [4.026, 10.292, 23.066], [2.296, 9.177, 21.188], [6.008, 3.482, 20.478], [5.776, 6.157, 23.34], [2.358, 5.072, 19.408], [7.08, 0.032, 15.682], [3.374, 7.839, 11.67], [5.646, 1.245, 21.292], [3.315, 8.989, 19.003], [8.823, 6.29, 19.405], [6.423, 4.04, 15.668], [3.054, 6.765, 14.272], [2.268, 10.372, 19.767], [5.981, 9.933, 18.082], [11.335, 9.381, 19.134], [10.418, 0.258, 15.075], [8.763, 9.649, 17.71], [10.566, 6.854, 19.006], [1.45, 6.165, 13.725], [7.159, 9.487, 16.978], [7.679, 3.167, 16.458], [11.382, 1.523, 15.86], [3.546, 7.618, 17.594], [0.892, 9.137, 14.73], [9.319, 5.396, 17.298], [2.728, 1.486, 12.566], [10.882, 7.892, 13.398], [5.966, 8.13, 13.904], [2.345, 3.682, 21.013], [10.287, 2.467, 16.827], [5.107, 3.029, 15.343], [11.267, 3.966, 18.942], [2.017, 0.78, 16.861]]}, "run_times": ["melt and quench of 2 cells with the learned potential PET-MAD, 64 runs (172 atoms): 3,094 to 6,171 s each on 4 vCPUs (AMD EPYC, Intel Xeon).", "r²SCAN relaxation, 128 runs (172 atoms): 133 to 1,219 s each on 16 vCPUs (AMD EPYC, Intel Xeon).", "HSE06 single point, 4 runs (172 atoms): 680 to 1,584 s each on 16 vCPUs (AMD EPYC, Intel Xeon)."]}